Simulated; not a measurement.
{"formula": "CuSbSe2", "space_group": "Pnma", "property": "point defect", "of": {"defect": "Se on Sb's site"}, "method": {"name": "HSE06 supercell at one k-point, with the atoms held where r²SCAN+rVV10 left them after a search in PBEsol, and corrected for its size", "program": "VASP 6.6.1, with our DFT code for the band gap and the permittivities, and pydefect 0.10.1 for the correction", "known_error": "This sort of defect wasn't checked systematically, but donors' levels deeper than 0.1 eV were 0.3 eV from measured ones on average, and anion vacancies' 0.5 eV."}, "notes": ["Charges from +1 to −1 were calculated, in a supercell of 64 atoms whose images lie 10.2 Å apart. There, at one mean-value k-point, away from Γ, VASP relaxed twelve defect structures with PBEsol, and then, with r²SCAN+rVV10, the best at each charge that the defect held. A relaxation stops, often at its first step in the second functional, once it is predicted to gain under 4 meV more in the first or 8 meV in the second, and that gain is counted. One that runs out of steps may have up to 50 meV left. The size correction (after Kumagai and Oba) uses a static permittivity of 16 to 55 by axis.", "Only the nearest neighbours are listed, so longer bonds may be left out.", "The remaining notes are on the crystal's structure and ground state.", "r²SCAN+rVV10 puts Cu's and Ag's filled d levels too high, so such a compound's gap is typically 0.6 to 1.1 eV too narrow, and can close."], "caution": "Some of these results are doubtful; see the notes after them.", "structure": {"cell": {"a": 6.347, "b": 3.969, "c": 14.923}, "sites": [["Cu", "4c", 0.2462, 0.25, 0.1716], ["Sb", "4c", 0.2749, 0.25, 0.9404], ["Se", "4c", 0.1213, 0.25, 0.3236], ["Se", "4c", 0.3756, 0.25, 0.5972]], "relaxed_in": "r²SCAN+rVV10", "starting_structure": "a calculated one from the Materials Project"}, "values": {"host_band_gap_eV": 1.21, "stable_charges": [1, -1], "further_charges_may_be_stable": true, "transition_levels": [{"charges": "+1/-1", "above_valence_band_eV": 0.34, "below_conduction_band_eV": 0.87}]}, "ground_state": {"method": "r²SCAN+rVV10", "program": "our DFT code", "energy_above_hull_meV_per_atom": 0, "magnetic_order": "none"}, "notes_on_the_results": {"notes": ["VASP then ran HSE06 on three of the defect's structures and on the perfect cell, with the atoms held. Those are the states that were stable in r²SCAN or might become so, and the hybrid hasn't tested any other charge. The valence-band top is the perfect cell's highest level, moved by r²SCAN's step from its k-point to the true top, and the gap of 1.2 eV is HSE06's by our DFT code. These values leave out spin–orbit coupling, which narrows the ground state's gap by 0.04 eV.", "As the Fermi level rises through the gap, the defect's charge goes from +1 to −1. (+1/−1) lies 0.34 eV above the valence-band top and 0.87 eV below the conduction-band bottom. It takes more than one electron at once, but there the charge 0 lies 0.01 eV higher, so near that a negative U isn't shown.", "Counting from the valence-band top, the study from r²SCAN+rVV10's energies, in the same gap, has (+1/−1) at 0.47 eV. Not all of that study's levels are settled.", "At a charge of +1, it has 3 Se at 2.44 to 2.54 Å, where Sb had 3 Se at 2.60 to 2.72 Å, and lies 0.4 Å off the site. At a charge of −1, it has 3 Se at 2.48 to 2.65 Å, where Sb had 3 Se at 2.60 to 2.72 Å, and lies 1.1 Å off the site.", "Not every starting structure settled in the search for a distortion that traps a hole at a charge of −1, so a lower state at a charge of 0 may have been missed."]}, "run_times": {"this_property": ["Our DFT code, r²SCAN single point, 2 runs (16 atoms): 11 s (24 k-points) and 31 s (112 k-points) on 4 vCPUs (AMD EPYC).", "Our DFT code, r²SCAN single point with band energies, 3 runs (16 atoms, 72 k-points): from 9 s (bands at 32 k-points) to 17 s (bands at 95 k-points) on 16 vCPUs (AMD EPYC), summing to 36 s.", "Our DFT code, r²SCAN single point with band energies, 2 runs (16 atoms): 22 s (72 k-points, bands at 6 k-points) and 24 s (64 k-points, bands at 4 k-points) on 4 vCPUs (AMD EPYC).", "Our DFT code, HSE06 single point with band energies (16 atoms, 64 k-points, bands at 3 k-points): 3.3 min on 32 vCPUs (AMD EPYC).", "Our DFT code, HSE06 single point (16 atoms, 64 k-points): 2.2 min on 32 vCPUs (AMD EPYC).", "Our DFT code, r²SCAN DFPT Γ-point phonons, permittivity and Born charges with their ground state (16 atoms, 72 k-points, 200-point k-mesh for the density and further k-points of its own for the field's response): 6.0 min on 16 vCPUs (AMD EPYC).", "pydefect, finite-size charge corrections, 13 runs: 2 to 3 s each on 4 vCPUs (AMD EPYC), summing to 38 s.", "Its runs, timed or not, include those on the perfect crystal, and the semilocal search for the defect's structures."]}}